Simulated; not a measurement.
{"subject": "Segregation of Cl in place of Ni to the coincidence interface of NiAl(110) with Ru(0001)", "series": ["Guests in place of Ni at the coincidence interface of NiAl(110) with Ru(0001), in which the guest changes", "Cl in place of Ni at the interfaces of NiAl (CsCl type), in which the other material or the faces that meet changes"], "method": "Plane-wave PAW r²SCAN, at a cutoff of 480 eV, with no spin–orbit coupling, zero-point energy or entropy. The periodic cell has 172 sites and one guest for every 0.93 nm² of the interface, 8.1 Å from its images. Its size is fixed, and its second interface, whose atoms are held, is 14.3 Å away across the NiAl. The learned potential PET-MAD proposed forms at the interface from 72 starts. r²SCAN relaxed 9 of those forms, mostly the likeliest to be lowest. The perfect crystal, in a cell of 128 sites, was searched likewise. Throughout, the perfect crystal included, the guest replaces one Ni atom. It may prefer another sort of site, which isn't compared here. A guest beside a vacancy wasn't tried, and a large one may lie lower there. Nor was it tried on the sites of the Ru or inside that, where it may lie lower. Relaxations ran to 0.015 eV/Å, looser than the program's default, on 4 k-points with a Gaussian smearing of 0.25 eV. Each energy is a single point on 25 k-points, at a smearing of 0.15 eV, with a search for lower electronic states, extrapolated to no smearing. In those the program solves a few k-points and interpolates to the rest, which isn't its default, and the search's trials take a coarser mesh. The other cells' meshes are about as dense. The other methods are such single points on r²SCAN's lowest structures, scaled to their own volume of NiAl: PBEsol (390 eV, lengths × 0.9993) and RPBE (390 eV, lengths × 1.0186). Neighbours are an element's atoms up to 1.25 times as far as its nearest. A segregation energy is a form's energy less that of the guest's lowest form in the perfect crystal, so a negative one means that the interface binds it. Whether the guest would dissolve or precipitate isn't tested.", "known_errors": "In our tests on 6 cases at interfaces, twice the area moved the lowest segregation energy by 0.04 eV on average (8% of the mean size, and at most 0.11 eV), and the change in the work of separation by 0.07 eV on average (8% of the mean size, and at most 0.18 eV). Harder searches on other potentials found a form over 0.05 eV lower, in the bulk or at the interface, in none of 20 random cases, and on the faces in 4 of 20. None of those tests had a compound wire or SiO2. ", "lab_check": "Too few measurements could be compared to pass or fail our segregation energies at interfaces. Against the only one, a loosely measured enthalpy at Al's interface with Al₂O₃, r²SCAN bound the guest too weakly, by 57% of the measured size.", "clean_interface": {"method": "r²SCAN", "surface_cells_of_wire_and_partner": [8, 15], "angle_between_their_shortest_lattice_vectors_deg": 30.0, "wire_strain_percent": 0, "partner_principal_strains_percent": [-0.2, -2.2], "wire_thickness_A": 14.3, "partner_thickness_A": 8.7, "wire_atoms_in_a_full_layer": 16, "wire_atoms_added_at_the_interface": 0, "wires_outer_layers": [{"atoms": 16, "spacing_from_the_partners_first_layer_A": 2.24}], "pairs_across_the_interface": {"Al-Ru": {"shortest_A": 2.43, "within_3.2_A": {"pairs_per_nm2": 25.9, "mean_A": 2.75}}, "Ni-Ru": {"shortest_A": 2.44, "within_3.24_A": {"pairs_per_nm2": 24.8, "mean_A": 2.77}}}, "work_of_separation_J_m2": 3.7, "work_of_parting_one_layer_within_the_wire_J_m2": 3.58, "found_by": "learned potentials' searches over translations and the number of the wire's formula units, with the lowest forms relaxed in r²SCAN. The orientation and termination were chosen, and the interface was kept sharp."}, "in_the_perfect_crystal": [{"form": "in place of Ni", "r²SCAN": {"site_without_the_guest": {"neighbours": "8 Al at a mean 2.48 Å and 6 Ni at a mean 2.86 Å", "Voronoi_volume_A3": 11.7}, "guest_to_neighbours_A": {"Al": [2.58, 2.58, 2.59, 2.59, 2.59, 2.59, 2.6, 2.6], "Ni": [2.97, 2.97, 2.98, 2.98, 2.99, 2.99]}, "guest_Voronoi_volume_A3": 13.3, "largest_move_of_the_host_A": 0.12, "guest_Bader_charge_e": -1.19}}], "at_the_interface": [{"form": "in place of Ni, 1.3 Å from the plane", "such_places_per_nm2": 1.08, "r²SCAN": {"site_without_the_guest": {"neighbours": "6 Al at a mean 2.48 Å, 1 Ru at a mean 2.45 Å and 4 Ni at a mean 2.71 Å", "Voronoi_volume_A3": 12.2}, "guest_to_neighbours_A": {"Ru": [2.33], "Al": [2.55, 2.62, 2.68, 2.69, 2.75, 2.77], "Ni": [2.57, 2.98, 2.99, 3.0]}, "guest_Voronoi_volume_A3": 14.3, "largest_move_of_the_host_A": 0.3, "guest_Bader_charge_e": -0.92, "segregation_energy_eV": -1.84}}, {"form": "in place of Ni, 1.2 Å from the plane (the roomiest site)", "such_places_per_nm2": 1.08, "r²SCAN": {"site_without_the_guest": {"neighbours": "6 Al at a mean 2.51 Å, 3 Ru at a mean 2.85 Å and 3 Ni at a mean 2.69 Å", "Voronoi_volume_A3": 12.5}, "guest_off_that_site_A": 0.37, "guest_to_neighbours_A": {"Ru": [2.34], "Al": [2.55, 2.59, 2.6, 2.66, 2.81, 2.82], "Ni": [2.64, 2.94, 2.99, 3.0]}, "guest_Voronoi_volume_A3": 14.2, "largest_move_of_the_host_A": 0.29, "guest_Bader_charge_e": -0.94, "segregation_energy_eV": -1.59}}, {"form": "in place of Ni, 1.2 Å from the plane", "such_places_per_nm2": 1.08, "r²SCAN": {"site_without_the_guest": {"neighbours": "6 Al at a mean 2.50 Å, 1 Ru at a mean 2.44 Å and 4 Ni at a mean 2.76 Å", "Voronoi_volume_A3": 12.4}, "guest_off_that_site_A": 0.33, "guest_to_neighbours_A": {"Ru": [2.33], "Al": [2.54, 2.57, 2.58, 2.65, 2.8, 2.82], "Ni": [2.72, 2.9, 2.98, 3.0]}, "guest_Voronoi_volume_A3": 14.2, "largest_move_of_the_host_A": 0.26, "guest_Bader_charge_e": -0.95, "segregation_energy_eV": -1.49}}, {"form": "in place of Ni, 0.6 Å from the plane", "such_places_per_nm2": 1.08, "r²SCAN": {"site_without_the_guest": {"neighbours": "6 Al at a mean 2.51 Å, 3 Ni at a mean 2.71 Å and 3 Ru at a mean 2.70 Å", "Voronoi_volume_A3": 12.3}, "guest_off_that_site_A": 0.62, "guest_to_neighbours_A": {"Ru": [2.29, 2.34, 2.34], "Ni": [2.42], "Al": [2.63, 2.65, 2.78, 2.92, 2.94, 3.25]}, "guest_Voronoi_volume_A3": 13.5, "largest_move_of_the_host_A": 0.19, "guest_Bader_charge_e": -0.79, "segregation_energy_eV": -1.08}}, {"form": "in place of Ni, 1.1 Å from the plane", "such_places_per_nm2": 1.08, "r²SCAN": {"site_without_the_guest": {"neighbours": "6 Al at a mean 2.50 Å, 3 Ni at a mean 2.73 Å and 3 Ru at a mean 2.67 Å", "Voronoi_volume_A3": 12.2}, "guest_off_that_site_A": 0.53, "guest_to_neighbours_A": {"Ru": [2.35, 2.37, 2.37], "Ni": [2.43], "Al": [2.62, 2.63, 2.77, 2.91, 2.91, 3.2]}, "guest_Voronoi_volume_A3": 13.7, "largest_move_of_the_host_A": 0.31, "guest_Bader_charge_e": -0.81, "segregation_energy_eV": -0.91}}, {"form": "in place of Ni, 0.7 Å from the plane", "such_places_per_nm2": 1.08, "r²SCAN": {"site_without_the_guest": {"neighbours": "6 Al at a mean 2.47 Å, 3 Ru at a mean 2.69 Å and 3 Ni at a mean 2.79 Å", "Voronoi_volume_A3": 12.2}, "guest_off_that_site_A": 0.86, "guest_to_neighbours_A": {"Ni": [2.18], "Ru": [2.34, 2.34, 2.73], "Al": [2.58, 2.59, 2.61, 3.09, 3.09]}, "guest_Voronoi_volume_A3": 13.7, "largest_move_of_the_host_A": 0.42, "guest_Bader_charge_e": -0.85, "segregation_energy_eV": -0.82}}, {"form": "in place of Ni, 2.3 Å from the plane (the tightest site)", "such_places_per_nm2": 2.16, "r²SCAN": {"site_without_the_guest": {"neighbours": "8 Al at a mean 2.49 Å and 6 Ni at a mean 2.86 Å", "Voronoi_volume_A3": 11.8}, "guest_off_that_site_A": 0.8, "guest_to_neighbours_A": {"Al": [2.28, 2.29, 2.7, 2.71, 2.73, 2.74], "Ni": [2.46, 2.47]}, "guest_Voronoi_volume_A3": 13.6, "largest_move_of_the_host_A": 0.42, "guest_Bader_charge_e": -1.15, "segregation_energy_eV": -0.29}}], "lowest_form": {"segregation_energy_eV": {"r²SCAN": -1.84, "PBEsol": -1.68, "RPBE": -1.6}, "agreement": "The methods agree on the sign. In r²SCAN, PBEsol and RPBE the interface binds the guest. They span 0.24 eV, or 13% of the largest."}, "cohesion": {"method": "The cell is parted between its two materials by 13 Å of vacuum, with a dipole correction, and relaxed. The change in the work of separation is the guest's energy on the faces less that in its lowest form at the interface (Rice and Wang's measure), so a positive one strengthens it and a negative one embrittles it. This is ideal brittle parting, with no plasticity, and it matters only as far as the guest gathers there. r²SCAN relaxed 2 of the potential's forms on the faces. The two materials stay joined at the cell's second interface.", "lab_check": "This sort missed its lab check, of the sign of a guest's effect on adhesion. With the guest in the lowest form that counted on either face, r²SCAN (in some cases r²SCAN+rVV10) had the right sign in 12 of 13 cases where it lowers a measured adhesion, and in 6 of 11 where it raises one (3 of 11 before we found values on oxides' faces unsound, and stopped counting them). With the guest kept on the wire's face those were 9 of 13 and 9 of 11. Most of the measurements are loose, and a bare face can be far more reactive than a real one.", "doubts": ["Some of these results are doubtful; see the notes after them."], "with_the_guest_on_the_face_of_the_wire": {"form": "1.6 Å beyond the outermost plane of the face of NiAl, with one Ni site left empty 2.5 Å away", "r²SCAN": {"site_without_the_guest": {"neighbours": "6 Al at a mean 2.46 Å and 4 Ni at a mean 2.83 Å"}, "guest_off_that_site_A": 2.51, "guest_to_neighbours_A": {"Al": [2.26], "Ni": [2.35]}, "largest_move_of_the_host_A": 0.16, "guest_Bader_charge_e": -0.78, "change_in_work_function_eV": 0.0, "segregation_energy_eV": -4.99}, "change_in_work_of_separation_eV_per_guest": {"r²SCAN": -3.15, "PBEsol": -2.66, "RPBE": -2.83}, "at_this_coverage": {"r²SCAN": {"J_m2": -0.54, "percent_of_the_clean_work": -14.7}}, "agreement": "The methods agree on the sign. In r²SCAN, PBEsol and RPBE it lowers the work of this parting, which isn't the easiest. They span 0.49 eV, or 16% of the largest."}, "with_the_guest_on_the_face_of_the_other_material": {"form": "1.9 Å beyond the outermost plane of the face of Ru, with one Ni site left empty on the other face", "r²SCAN": {"site_without_the_guest": {"neighbours": "6 Al at a mean 2.46 Å and 4 Ni at a mean 2.83 Å"}, "guest_to_neighbours_A": {"Ru": [2.48, 2.49, 2.49]}, "largest_move_of_the_host_A": 0.1, "guest_Bader_charge_e": -0.49, "change_in_work_function_eV": -0.03, "segregation_energy_eV": -5.01}, "change_in_work_of_separation_eV_per_guest": {"r²SCAN": -3.17, "PBEsol": -2.79, "RPBE": -2.79}, "at_this_coverage": {"r²SCAN": {"J_m2": -0.55, "percent_of_the_clean_work": -14.8}}, "agreement": "The methods agree on the sign. In r²SCAN, PBEsol and RPBE it lowers the work of separation of the interface. They span 0.38 eV, or 12% of the largest."}, "notes_on_the_results": {"doubts": ["The clean NiAl parts more easily within itself, so this isn't where the joint would break, and its own atoms may also gain by staying on the other face."]}}, "structure": {"about": "The lowest form at the interface, relaxed in r²SCAN, in Å, from the guest outwards. The interface is normal to z.", "cell": [[0.0, 8.099, 0.0], [-11.454, -4.05, 0.0], [-1.27, 0.0, 22.998]], "atoms": "Cl 0.00 0.00 0.00; Ru -0.18 0.01 2.33; Al 1.37 0.01 -2.15; Ni 2.57 0.01 -0.03; Al -1.59 0.01 -2.09; Al -1.62 -2.13 0.04; Al -1.62 2.15 0.04; Al 1.43 -2.35 0.09; Al 1.43 2.37 0.09; Ni -0.11 -2.12 -2.10; Ni -2.99 0.01 -0.05; Ni -0.11 2.14 -2.09; Ru 2.14 -1.32 2.26; Ru 2.14 1.34 2.26; Ru -0.18 -2.69 2.22; Ru -0.18 2.71 2.22; Ru -2.51 -1.30 2.23; Ru -2.51 1.32 2.23; Ni 2.73 -1.99 -1.97; Ni 2.73 2.01 -1.98; Ni -0.12 0.01 -4.01; Ni -0.26 -4.04 -0.08; Ni -2.97 -1.98 -2.02; Ni -2.97 2.00 -2.02; Al 4.20 -1.77 0.02; Al 4.20 1.79 0.02; Ru 0.58 -1.35 4.35; Ru 0.57 1.37 4.36; Al 4.19 0.01 -2.04; Ru -1.75 0.01 4.34; Al 1.33 -2.02 -4.08; Al 1.37 4.06 -2.04; Al 1.33 2.04 -4.08; Al -4.40 -1.87 0.00; Al -4.40 1.89 0.00; Al -1.56 -2.02 -4.09; Al -1.60 -4.04 -2.08; Al -1.56 2.04 -4.09; Ru 4.37 0.01 2.14; Al -4.44 0.01 -2.06; Ni 2.78 0.01 -4.12; Ru 2.06 4.06 2.22; Ni -3.01 0.01 -4.10; Ni -3.14 -4.04 -0.15; Ni 3.17 4.06 -0.01; Ru -2.41 -4.04 2.20; Ru -4.72 0.01 2.16; Ru 2.85 0.01 4.39; Ru -1.73 -2.68 4.34; Ru -1.73 2.71 4.34; Ru 4.40 2.79 2.24; Ni -0.11 -4.04 -4.11; Ru 2.85 -2.70 4.34; Ru 2.85 2.72 4.33; Ru -4.80 -2.76 2.25; Ru 0.54 4.06 4.36; Ru -4.03 -1.34 4.35; Ru -4.03 1.37 4.35; Al 4.18 -2.01 -4.07; Al 4.18 2.03 -4.07; Al 4.20 4.06 -2.12; Al 1.31 0.01 -6.09; Ni 5.61 -2.00 -2.02; Al -1.55 0.01 -6.10; Ni 5.61 2.02 -2.02; Al -4.42 -2.01 -4.08; Al -4.42 2.03 -4.08; Al -4.43 -4.04 -2.13; Ni 2.75 4.06 -4.09; Ni -0.12 -2.02 -6.09; Ni -0.12 2.04 -6.09; Ru -0.22 0.01 6.49; Ni -2.99 -4.04 -4.11; Ru 5.13 -1.34 4.32; Ru 5.13 1.36 4.32; Ni 5.53 4.06 -0.07; Ni -5.60 -4.04 -0.02; Ni 5.60 0.01 -4.10; Ru 2.11 -1.34 6.49; Ru 2.11 1.37 6.49; Ni 2.75 -2.01 -6.11; Ni 2.75 2.04 -6.11; Ru -0.19 -2.68 6.47; Ru -0.19 2.71 6.47; Ru -2.49 -1.34 6.47; Ru -2.49 1.36 6.47; Ni -2.99 -2.02 -6.11; Ni -2.99 2.04 -6.11; Ru -3.99 -4.04 4.33; Ru 4.40 5.34 2.24; Al 4.18 0.01 -6.12; Al 1.32 4.06 -6.11; Al -1.55 -4.04 -6.12; Ru -4.80 -5.31 2.25; Al -4.41 0.01 -6.12; Ru 4.38 0.01 6.42; Ru 2.07 4.06 6.44; Ru 5.17 4.06 4.38; Ru -4.76 0.01 6.45; Ru -2.48 -4.04 6.48; Ni 5.61 4.06 -4.11; Ni -0.12 0.01 -8.10; Ru 4.39 2.72 6.48; Al 4.17 4.06 -6.11; Al 1.32 -2.01 -8.13; Al 1.32 2.04 -8.13; Ru -4.79 -2.70 6.48; Al -1.55 -2.01 -8.13; Al -1.55 2.04 -8.13; Ni 5.61 -2.02 -6.11; Ni 5.61 2.04 -6.11; Al -4.42 -4.04 -6.12; Ni 2.75 0.01 -8.12; Ru 0.59 -1.27 8.56; Ru 0.59 1.29 8.56; Ni -2.99 0.01 -8.15; Ru -1.79 0.01 8.59; Ni -0.11 -4.04 -8.15; Ru 2.85 0.01 8.69; Ru -1.72 -2.71 8.57; Ru -1.72 2.73 8.57; Al 4.17 -2.01 -8.14; Al 4.17 2.04 -8.14; Ru 2.84 -2.77 8.57; Ru 2.84 2.79 8.57; Al -4.42 -2.01 -8.14; Ni 2.74 4.06 -8.12; Al -4.42 2.03 -8.14; Ru 4.39 5.40 6.49; Ni -2.99 -4.04 -8.12; Ru 0.49 4.06 8.64; Ru -4.05 -1.34 8.57; Ru -4.05 1.37 8.57; Ru -4.79 -5.38 6.48; Ni 5.59 0.01 -8.13; Ru 5.10 -1.31 8.55; Ru 5.10 1.33 8.55; Al 1.32 0.01 -10.09; Al -1.54 0.01 -10.14; Ru -4.02 -4.04 8.57; Ni -0.11 -2.03 -10.16; Ni -0.12 2.06 -10.16; Ni 5.61 4.06 -8.13; Ni 2.74 -2.00 -10.19; Ni 2.74 2.03 -10.19; Ni -2.99 -1.99 -10.17; Ni -2.99 2.01 -10.17; Ru 5.19 4.06 8.61; Ni 1.22 0.01 10.81; Al 0.00 -2.17 10.78; Al 0.00 2.19 10.78; Al 4.17 0.01 -10.18; Al -1.55 -4.04 -10.12; Al 1.33 4.06 -10.19; Ni -1.32 0.01 10.98; Al -4.44 0.01 -10.20; Al 2.90 -1.79 10.79; Al 2.90 1.81 10.79; Al -2.83 -2.00 10.78; Al -2.83 2.02 10.78; Ni -4.15 0.01 10.83; Ni -1.51 -4.04 10.83; Al 4.17 4.06 -10.10; Ni 1.66 4.06 10.85; Ni 4.58 0.01 10.80; Al -4.43 -4.04 -10.10; Ni 5.60 -2.00 -10.20; Ni 5.60 2.03 -10.20; Ni 4.11 4.06 10.84; Al -5.65 -1.88 10.78; Al -5.65 1.90 10.78; Ni -4.29 -4.04 11.00"}, "run_times": ["relaxations with the learned potential PET-MAD, which propose the guest's sites, 3 runs (128 to 172 atoms): 73 to 550 s each on 16 vCPUs (AMD EPYC, Intel Xeon).", "r²SCAN relaxation, 15 runs (128 to 172 atoms): 86 to 1,719 s each on 8 vCPUs (AMD EPYC, Intel Xeon).", "r²SCAN single point, with a search for lower electronic states, in the DFT code, 2 runs (128 to 172 atoms): 30 to 83 s each on one H200.", "r²SCAN single point, with a search for lower electronic states, in the DFT code, 5 runs (128 to 172 atoms): 33 to 89 s each on one H100.", "PBEsol stresses of the perfect crystal, for its lattice, in the DFT code (2 atoms): 5 s on 16 vCPUs (AMD EPYC).", "PBEsol single point, with a search for lower electronic states, in the DFT code, 5 runs (128 to 172 atoms): 26 to 49 s each on one H100.", "PBEsol single point, with a search for lower electronic states, in the DFT code (128 atoms): 18 s on one H200.", "RPBE stresses of the perfect crystal, for its lattice, in the DFT code (2 atoms): 7 s on 16 vCPUs (AMD EPYC).", "RPBE single point, with a search for lower electronic states, in the DFT code, 2 runs (128 atoms): 18 to 20 s each on one H200.", "r²SCAN single point, with a search for lower electronic states, in the DFT code, 6 runs (172 atoms): 1,186 to 1,717 s each on 16 vCPUs (AMD EPYC, Intel Xeon).", "PBEsol single point, with a search for lower electronic states, in the DFT code (172 atoms): 893 s on 16 vCPUs (Intel Xeon).", "RPBE single point, with a search for lower electronic states, in the DFT code, 4 runs (172 atoms): 29 to 44 s each on one H100.", "RPBE single point, with a search for lower electronic states, in the DFT code (172 atoms): 1,079 s on 16 vCPUs (AMD EPYC 9755).", "r²SCAN relaxation (172 atoms): 15 s on one H200.", "r²SCAN relaxation, 3 runs (172 atoms): 15 to 26 s each on one H100."]}